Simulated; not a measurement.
{"formula": "FeScTeO6", "space_group": "P4_2nm", "property": "electric field gradients and quadrupole couplings", "method": {"name": "r²SCAN+U (U = 2.5 eV on Fe)", "program": "dft", "known_error": "In our tests on 74 crystals, none a known magnet or with a U, 83 quadrupole couplings lay typically 10% from the measured ones, but small ones can be far off, and in four salts with nearly degenerate d orbitals Fe's Mössbauer splittings were mostly 1.6 to 3 times too large."}, "notes": ["The gradients are for atoms at rest. Vzz is the tensor's principal value of largest size. A coupling is the size of eQVzz/h, for the isotope's tabulated quadrupole moment Q (Stone, IAEA, INDC(NDS)-0833, 2021). A site's number counts its element's sites in the structure's order.", "Spin–orbit coupling is left out, which can move the gradients at and beside Te. In our tests it moved some heavy elements' by next to nothing, and Bi's in Bi₂Se₃ by over half.", "The gradients are those of the magnetic state, whose order, uneven filling of the orbitals or slight distortion can give a site a gradient or an asymmetry that the structure's symmetry forbids. Where it makes a site's atoms differ, the largest is given. An NQR line leaves out the hyperfine field of that order, which would split it.", "The remaining notes are on the crystal's structure and ground state.", "In our tests on oxides, the gap in r²SCAN with a U missed measured ones by 0.5 eV on average, and was about as often too wide as too narrow.", "r²SCAN+U can choose the wrong magnetic order, or give one to a crystal that really has none."], "caution": "Some of these results are doubtful; see the notes after them.", "values": {"sites": {"Fe": {"Vzz_1e21_V_per_m2": 1.93, "asymmetry": 0.33}, "Sc": {"Vzz_1e21_V_per_m2": 2.38, "asymmetry": 0.03, "Vzz_axis": "at right angles to c", "isotope": "45Sc", "quadrupole_coupling_size_MHz": 12.7, "highest_NQR_line_MHz": 2.71}, "Te": {"Vzz_1e21_V_per_m2": 3.22, "asymmetry": 0.95}, "O1": {"Vzz_1e21_V_per_m2": 10.8, "asymmetry": 0.54, "isotope": "17O", "quadrupole_coupling_size_MHz": 6.66, "highest_NQR_line_MHz": 1.9}, "O2": {"Vzz_1e21_V_per_m2": 11.8, "asymmetry": 0.53, "isotope": "17O", "quadrupole_coupling_size_MHz": 7.31, "highest_NQR_line_MHz": 2.09}, "O3": {"Vzz_1e21_V_per_m2": 11.8, "asymmetry": 0.48, "isotope": "17O", "quadrupole_coupling_size_MHz": 7.32, "highest_NQR_line_MHz": 2.11}}}, "structure": {"cell": {"a": 4.687, "c": 9.28}, "sites": [["Fe", "2a", 0, 0, 0], ["Sc", "2a", 0, 0, 0.3291], ["Te", "2a", 0, 0, 0.6646], ["O", "4c", 0.186, 0.186, 0.8241], ["O", "4c", 0.1942, 0.1942, 0.5103], ["O", "4c", 0.2079, 0.2079, 0.1609]], "relaxed_in": "r²SCAN+U (U = 2.5 eV on Fe)", "starting_structure": "a calculated one from the Alexandria database"}, "ground_state": {"method": "r²SCAN+U", "program": "dft", "energy_above_hull_meV_per_atom": 18, "magnetic_order": "antiferromagnetic"}, "notes_on_the_results": {"notes": ["Among the atoms of Sc, Vzz lies along 2 different directions.", "Where the asymmetry is near 1, Vzz's sign and axis say little."]}, "run_times": {"this_property": ["r²SCAN+U single point with electric field gradients (36 atoms, 96 k-points, spin-polarised): 1.9 min on 16 vCPUs (AMD EPYC)."]}}